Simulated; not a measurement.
{"formula": "ScGe2TaO8", "space_group": "I-4m2", "property": "band gap under pressure", "method": {"name": "r²SCAN, from cells of slightly less and more volume with the shape and atoms relaxed, at 0 K", "program": "dft", "known_error": "In our tests of r²SCAN on nine mostly stiff crystals without moments, the gap's dE/d ln V was on average 1.0 eV from the measured one and its dE/dP 7 meV per GPa, though a soft crystal's error per GPa can be many times that."}, "notes": ["The slopes leave out spin–orbit coupling, which can change them.", "The remaining notes are on the crystal's structure and ground state.", "In a wide-gap oxide of Ti, V, Nb, Ta, Mo or W, the gap in r²SCAN is typically 0 to 15% below the measured edge of absorption, by our tests."], "structure": {"cell": {"a": 6.572, "c": 6.209}, "sites": [["Sc", "2a", 0, 0, 0], ["Ge", "2b", 0, 0, 0.5], ["Ge", "2c", 0, 0.5, 0.25], ["Ta", "2d", 0, 0.5, 0.75], ["O", "8i", 0.1965, 0, 0.3125], ["O", "8i", 0.3163, 0, 0.9526]], "relaxed_in": "r²SCAN", "starting_structure": "a calculated one from the Alexandria database"}, "values": {"gap_slope_with_pressure_meV_per_GPa": 22.7, "gap_slope_with_log_volume_eV": -4.97, "least_direct_gap_slope_with_log_volume_eV": -6.16, "hydrostatic_bulk_modulus_GPa": 219}, "ground_state": {"method": "r²SCAN", "program": "dft", "energy_above_hull_meV_per_atom": 76, "band_gap_eV": 4.36, "band_gap_with_spin_orbit_eV": 4.34, "magnetic_order": "none"}, "notes_on_the_results": {"notes": ["With 2% less and more volume (steps of 0.02 in ln V), and the shape and atoms relaxed, the pressure changes by +4.59 and −4.17 GPa, which is a bulk modulus of 219 GPa. Each 1% of volume changes a by 0.39% and c by 0.21%.", "The r²SCAN gap changes by +99 meV when squeezed and by −100 meV when stretched, so dE/d ln V is −4.97 eV and dE/dP is 22.7 meV per GPa.", "The least direct gap changes by +119 meV when squeezed and by −127 meV when stretched, so its dE/d ln V is −6.16 eV and its dE/dP is 28.1 meV per GPa."]}, "run_times": {"this_property": ["r²SCAN relaxation in a fixed cell, 5 runs (12 atoms, 256 k-points): from 8 s (2 steps) to 12 s (3 steps) on 16 vCPUs (AMD EPYC), summing to 48 s.", "r²SCAN single point with band energies, 3 runs (12 atoms, 4×4×4 k-mesh): from 10 s (bands at 37 k-points) to 11 s (bands at 39 k-points) on 4 vCPUs (AMD EPYC), summing to 31 s.", "Together these used 15 vCPU-minutes."]}}